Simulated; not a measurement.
{"series": "Guests making the same hops into vacancies of amorphous Ru₅₀Ti₅₀, in which only the guest changes", "guest": "K", "host": "amorphous Ru₅₀Ti₅₀", "what": "One K atom on a site of Ru or Ti, hopping into a vacancy of that site's element beside it. A real glass needn't diffuse by vacancies, which can close up, above all when it's warm.", "method": "Plane-wave PAW DFT in our DFT code, in neutral cells at the host's own lattice, with a Gaussian smearing of 0.1 eV and no vibrational terms. r²SCAN relaxed the atoms to about 0.025 eV/Å, and ran climbing-image elastic bands to 0.06, at the one k-point (¼, ¼, ¼) and without the program's default test that a top has only one unstable direction. Its energies are single points with a search for lower electronic states, on a shifted 2×2×2 mesh, with a smooth cutoff centred on 510 eV, and are extrapolated to no smearing. PBEsol and RPBE have the same structures, scaled to the host's volume in that functional, with no relaxation or search of their own, so a very low barrier can come out negative. They start from r²SCAN's state, or for a foreign guest from V to Ni afresh, with a moment on it.", "search": "The learned potential PET-MAD-S 1.6 tried 24 random vacancies, each with up to three of its nearest like atoms. 20 stayed open at both ends of a hop with a barrier, and each took its easiest such hop. r²SCAN ran 12 of them for the host's own atom, and these are among those that it confirmed. So they aren't a fair sample of all its sites, and probably favour that atom over a guest. A guest starts from that atom's band. The potential also relaxed three bowed paths for it, and r²SCAN ran the lowest that went another way, if that was about as low. Other neighbours' hops, and the vacancy's way back round the guest, weren't tried.", "definitions": "The substitution energy is that of exchanging a host atom for the guest, with both elements as reservoirs. It and the binding count from any lower state to which the host relaxed once its atom was put back (host_settled_by_eV). A vacancy's formation energy is against its own element too. The binding is positive where the guest makes the vacancy cheaper to form. The barrier is the path's top over its start. The activation over the host's own atom is the guest's barrier, less that atom's on the same hop and less the binding. An element's reference is its crystal, relaxed in each functional: body-centred cubic K; hexagonal close-packed Ru; hexagonal close-packed Ti. A rate is (kT/h) exp(−barrier/kT), with that prefactor assumed, for a guest that is already at the start. It ignores the hop back, and so is no rate of diffusion. Neighbours lie within 0.45 Å of the sum of the two covalent radii. Charges and volumes are Bader's, and are null where the program warned of unstable basins at or beside the guest, and for Be, whose charges proved erratic. Moments are Hirshfeld's, and in a host that is otherwise no magnet a small one on the cell alone may be an artefact. atoms_near lists those within 3.6 Å of the guest, by their x, y and z from it in Å. band is at the one k-point, and gives each image's distance of the guest from its start in Å, and its energy in eV. Of the other bands, an unfinished one was usually stopped as too high, so its top is no saddle, and one to no well ends under 0.05 eV below its top. band's_warnings are the program's own codes. estimated_change_at_a_relaxed_volume_eV comes from the pressures and the bulk modulus, and isn't included in any value.", "lab_check": "This missed its check. In 14 cases in glasses of metals alone, changes between guests in the main method's mean activation over the host's own atom were set against those in measured activation energies of diffusion (Hahn et al., 1987; Dörner and Mehrer, 1991; Sharma et al., 1994; Faupel et al., 2003). They were off by a mean of 0.28 eV, or 99% of their measured size, and 3 of the 6 over 0.3 eV had the right sign. No barrier, binding, substitution energy or vacancy's energy was checked by itself.", "known_errors": "Sites differ, and one guest's barriers in one host scatter by a median 60% of their mean. A missed path leaves a barrier too high. Twice as many bowed paths from another seed moved 48 barriers by a mean of 0.000 eV (0.0% of their mean size). Going from the one k-point to the mesh moved 1309 barriers of voids and vacancies by a mean of 0.05 eV (5% of their mean size), and a 3×3×3 mesh then moved 16 voids' barriers by a mean of 0.02 eV (1% of their mean size). VASP's r²SCAN, on the same structures, differed from 23 barriers by a mean of 0.005 eV (0.5% of their mean size). The test of a top's order left 13 voids' barriers unchanged, 12 of them in metallic glasses. Three more, in trial cells of nitrides, gave no comparison, as the repeat found a lower start. No larger cell was tried.", "the_host": {"cells": "3 periodic cells with no surface, chosen from four or five for a low energy and no strong Bragg peak, though so small a cell can be partly ordered or demixed. Learned potentials quenched them from the melt (NEP89, under 1 GPa, at about 100 K/ps; PET-MAD-S 1.6 at about 100 and 2000 K/ps). The learned PET-MAD-S 1.6 annealed each briefly and kept whichever of 510 or more local disturbances, swaps of unlike atoms among them, lowered it, and r²SCAN relaxed it to about zero stress. Such a glass can still settle further, and a deposited film can be more porous, less pure or crystalline.", "atoms_in_a_cell": {"Ru": 50, "Ti": 50}, "in_r²SCAN_without_spin": {"density_g_cm3": 8.17, "one_cell's_rough_bulk_modulus_GPa": 200, "states_at_the_Fermi_level_per_eV_and_atom": 0.7, "mean_Bader_charges_e": {"Ru": -1.29, "Ti": 1.29}}}, "over_the_hops": {"on_Ru_sites": {"substitution_energy_eV": {"count": 3, "mean": {"r²SCAN": 4.98, "PBEsol": 4.81, "RPBE": 5.0}, "r²SCAN's_range": [4.77, 5.16], "r²SCAN's_standard_error": 0.11, "methods'_agreement_beyond_0.05_eV": {"on_each_member's_sign": {"agree": 3, "disagree": 0}, "on_each_pair's_order": {"agree": 3, "disagree": 0}}}, "binding_to_the_vacancy_eV": null, "barrier_eV": null, "activation_over_the_host's_own_atom_eV": null}, "on_Ti_sites": {"substitution_energy_eV": {"count": 1, "mean": {"r²SCAN": 5.57, "PBEsol": 5.43, "RPBE": 5.55}, "methods'_agreement_beyond_0.05_eV": {"on_each_member's_sign": {"agree": 1, "disagree": 0}}}, "binding_to_the_vacancy_eV": null, "barrier_eV": null, "activation_over_the_host's_own_atom_eV": null}}, "hops": [{"hop": 1, "cell": 1, "between_sites_of": "Ru", "no_barrier": "From both sites the guest relaxed to within 1 Å of one place, so it makes no hop between them.", "no_binding": "The guest's places with and without the vacancy are 1.5 Å apart, so the difference between two sites might count as binding.", "substitution_energy_eV": {"r²SCAN": 5.16, "PBEsol": 4.98, "RPBE": 5.18}, "barrier_of_the_host's_own_atom_eV": {"r²SCAN": 0.7, "RPBE": 0.68}, "vacancy's_formation_energy_with_no_guest_eV": {"r²SCAN": 1.43, "PBEsol": 1.34, "RPBE": 1.22}, "in_r²SCAN": {"with_no_vacancy": {"distance_from_the_site_Å": 0.3, "neighbours": {"Ru": {"count": 7, "shortest_Å": 2.8, "mean_Å": 3.26}, "Ti": {"count": 9, "shortest_Å": 2.52, "mean_Å": 3.09}}, "charge_e": 0.42, "volume_Å³": 14.2, "moment_μB": 0.0}, "at_the_start": {"neighbours": {"Ru": {"count": 5, "shortest_Å": 2.73, "mean_Å": 3.26}, "Ti": {"count": 11, "shortest_Å": 2.68, "mean_Å": 3.3}}, "charge_e": 0.47, "volume_Å³": 15.5, "moment_μB": 0.0, "atoms_near": "Ti -2.13 0.00 1.63; Ti 0.60 2.08 1.60; Ru 1.49 -1.89 -1.29; Ru 2.71 0.88 -0.13; Ti -2.44 -0.88 -1.40; Ti -0.58 -3.09 -0.26; Ti 0.65 3.21 -0.98; Ti -2.56 2.30 0.00; Ru 2.37 -0.13 2.52; Ti 2.20 0.30 -2.67; Ti -0.16 -1.59 -3.10; Ru 1.14 -2.71 1.98"}}}, {"hop": 2, "cell": 1, "between_sites_of": "Ru", "no_barrier": "From both sites the guest relaxed to within 1 Å of one place, so it makes no hop between them.", "no_binding": "The guest's places with and without the vacancy are 1.4 Å apart, so the difference between two sites might count as binding.", "doubts": ["At the start, the guest lies over 1 Å from its place in the hop of the host's own atom."], "substitution_energy_eV": {"r²SCAN": 5.0, "PBEsol": 4.84, "RPBE": 5.03}, "barrier_of_the_host's_own_atom_eV": {"r²SCAN": 0.74, "PBEsol": 0.69, "RPBE": 0.67}, "vacancy's_formation_energy_with_no_guest_eV": {"r²SCAN": 1.45, "PBEsol": 1.38, "RPBE": 1.3}, "in_r²SCAN": {"with_no_vacancy": {"distance_from_the_site_Å": 0.5, "neighbours": {"Ru": {"count": 8, "shortest_Å": 2.79, "mean_Å": 3.36}, "Ti": {"count": 10, "shortest_Å": 2.63, "mean_Å": 3.21}}, "charge_e": 0.46, "volume_Å³": 14.4, "moment_μB": 0.0}, "at_the_start": {"neighbours": {"Ru": {"count": 7, "shortest_Å": 3.49, "mean_Å": 3.67}, "Ti": {"count": 12, "shortest_Å": 2.81, "mean_Å": 3.4}}, "charge_e": 0.55, "volume_Å³": 16.9, "moment_μB": 0.0, "atoms_near": "Ti 2.61 0.66 -0.80; Ti -2.85 -0.46 0.27; Ti 1.43 -2.31 1.29; Ti -0.94 1.21 2.65; Ti 0.29 -2.05 -2.27; Ti -1.56 2.74 -0.08; Ru -2.13 -0.94 2.60; Ru -2.34 -1.93 -1.79; Ti 0.62 1.96 -2.86; Ru 1.74 3.06 -0.73"}}}, {"hop": 3, "cell": 2, "between_sites_of": "Ru", "no_barrier": "From both sites the guest relaxed to within 1 Å of one place, so it makes no hop between them.", "no_binding": "The guest's places with and without the vacancy are 1.3 Å apart, so the difference between two sites might count as binding.", "substitution_energy_eV": {"r²SCAN": 4.77, "PBEsol": 4.6, "RPBE": 4.8}, "vacancy's_formation_energy_with_no_guest_eV": {"PBEsol": 1.84, "RPBE": 1.68}, "in_r²SCAN": {"with_no_vacancy": {"distance_from_the_site_Å": 0.4, "neighbours": {"Ru": {"count": 10, "shortest_Å": 2.79, "mean_Å": 3.22}, "Ti": {"count": 7, "shortest_Å": 2.61, "mean_Å": 3.19}}, "charge_e": 0.49, "volume_Å³": 14.0, "moment_μB": 0.0}, "at_the_start": {"neighbours": {"Ru": {"count": 9, "shortest_Å": 2.67, "mean_Å": 3.24}, "Ti": {"count": 8, "shortest_Å": 2.59, "mean_Å": 3.33}}, "charge_e": 0.5, "volume_Å³": 14.5, "moment_μB": 0.0, "cell's_moment_μB": 0.5, "atoms_near": "Ti 1.54 2.09 0.11; Ru -2.15 -1.55 0.25; Ru 0.89 0.84 -2.44; Ti -1.23 -0.85 -2.41; Ti 1.25 -0.50 2.50; Ru -1.57 0.50 2.47; Ru 3.23 0.04 -0.04; Ru -0.83 -2.17 2.38; Ti 2.18 -2.51 -0.25; Ru -0.16 -3.37 -0.03; Ti -3.41 0.37 -0.28; Ru 0.34 2.46 2.40; Ru 1.03 -2.22 -2.59"}}}, {"hop": 4, "cell": 3, "between_sites_of": "Ti", "no_barrier": "The guest hardly rests at its start, as its path rises by under 0.05 eV, on the band or in the single points.", "no_binding": "The guest's places with and without the vacancy are 1.2 Å apart, so the difference between two sites might count as binding.", "doubts": ["Some of these results are doubtful; see the notes after them."], "substitution_energy_eV": {"r²SCAN": 5.57, "PBEsol": 5.43, "RPBE": 5.55}, "vacancy's_formation_energy_with_no_guest_eV": {"r²SCAN": 2.28, "PBEsol": 2.26, "RPBE": 2.06}, "in_r²SCAN": {"with_no_vacancy": {"distance_from_the_site_Å": 0.6, "neighbours": {"Ru": {"count": 8, "shortest_Å": 2.65, "mean_Å": 3.01}, "Ti": {"count": 8, "shortest_Å": 2.47, "mean_Å": 3.38}}, "charge_e": 0.48, "volume_Å³": 13.7, "moment_μB": 0.0}, "at_the_start": {"neighbours": {"Ru": {"count": 8, "shortest_Å": 2.78, "mean_Å": 3.08}, "Ti": {"count": 8, "shortest_Å": 2.74, "mean_Å": 3.43}}, "charge_e": 0.53, "volume_Å³": 14.7, "moment_μB": 0.0, "atoms_near": "Ti -1.23 -2.40 -0.47; Ru 0.14 2.60 -0.97; Ti -2.56 0.46 1.03; Ru 2.25 1.41 1.01; Ru 2.35 0.86 -1.59; Ru 2.82 -1.13 0.32; Ru 0.08 -0.87 -2.95; Ru -1.29 -1.62 2.28; Ti 1.36 -0.15 2.82; Ru 1.21 -3.15 -0.53; Ru -1.85 2.75 0.92; Ti -2.54 -0.12 -2.43; Ti 0.17 1.57 -3.21"}}, "notes_on_the_results": {"doubts": ["At the start, a host atom lies over 1 Å from its place in the hop of the host's own atom."]}}], "run_times": ["r²SCAN relaxations and elastic bands in our DFT code, for a hop into a vacancy, 4 runs (99 atoms): 27 to 46 s each on one H200.", "searches for lower electronic states, and single points in r²SCAN, PBEsol and RPBE, in our DFT code, 6 runs (99 to 100 atoms): 41 to 124 s each on one H200.", "a search for paths on the learned potential PET-MAD-S 1.6, 4 runs (99 atoms): 56 to 890 s each on 4 vCPUs (AMD EPYC).", "r²SCAN relaxations and elastic bands in our DFT code, for a hop into a vacancy, 4 runs (99 atoms): 16 to 81 s each on one H100.", "searches for lower electronic states, and single points in r²SCAN, PBEsol and RPBE, in our DFT code, 9 runs (99 to 100 atoms): 38 to 101 s each on one H100.", "r²SCAN relaxations in our DFT code, of a guest on the host's site, 4 runs (100 atoms): 229 to 427 s each on 8 vCPUs (AMD EPYC 9755).", "r²SCAN relaxation of an element's crystal in our DFT code, 3 runs (1 to 2 atoms): 8 to 12 s each on 8 vCPUs (AMD EPYC).", "PBEsol relaxation of an element's crystal in our DFT code, 3 runs (1 to 2 atoms): 7 to 9 s each on 8 vCPUs (AMD EPYC).", "RPBE relaxation of an element's crystal in our DFT code, 3 runs (1 to 2 atoms): 8 s each on 8 vCPUs (AMD EPYC)."]}